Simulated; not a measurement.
{"formula": "CaCo4(TeO3)4Cl2", "space_group": "C2/c", "property": "magnetic ground state among collinear orders", "method": {"name": "r²SCAN+U+rVV10 (U = 2.3 eV on Co)", "program": "dft", "known_error": "On oxides and halides with a U in our tests, it told rightly whether a magnet has a net moment or is an antiferromagnet in 158 of 184, missed measured ordered moments by 0.3 μB on average, and gave an order to 10 of 11 that really have none. Its competing phases and elements may have used any of our builds. Put on one zero, their energies agreed within 0.13 meV per atom in nine of ten, but about one magnetic run in fifty ended in another state."}, "notes": ["The moments are spins alone, and a site's is that within a sphere whose radius is about 0.4 of its atom's shortest bond.", "A label such as Co1 counts that element's sites, in the structure's order.", "The values with spin–orbit coupling rest on a further run, with no atom moved and the spins started along c. All the others leave it out.", "In our tests on oxides, the gap in r²SCAN with a U missed measured ones by 0.5 eV on average, and was about as often too wide as too narrow."], "caution": "Some of these results are doubtful; see the notes after them.", "structure": {"cell": {"a": 19.449, "b": 5.307, "c": 16.831, "beta": 124.7}, "sites": [["Ca", "4e", 0, 0.2291, 0.25], ["Co", "8f", 0.001, 0.274, 0.6134], ["Co", "8f", 0.0975, 0.2869, 0.4854], ["Te", "8f", 0.1266, 0.1925, 0.14], ["Te", "8f", 0.1529, 0.1981, 0.8789], ["Cl", "8f", 0.2463, 0.1866, 0.6073], ["O", "8f", 0.0378, 0.3491, 0.1369], ["O", "8f", 0.0729, 0.1105, 0.5756], ["O", "8f", 0.0827, 0.0079, 0.397], ["O", "8f", 0.0858, 0.4719, 0.8643], ["O", "8f", 0.0942, 0.1079, 0.7486], ["O", "8f", 0.1011, 0.3597, 0.0277]], "relaxed_in": "r²SCAN+U+rVV10 (U = 2.3 eV on Co)", "starting_structure": "a measured one from the Crystallography Open Database"}, "values": {"magnetic_order": "ferrimagnetic", "kind_of_order_is_decided_in_this_method": true, "net_moment_μB_per_formula_unit": 0.0, "site_moments_μB": {"Co1": 2.59, "Co2": -2.56}, "with_spin_orbit": {"sizes_of_spin_moments_μB": {"Co": 2.57}}, "without_it_on_the_same_k_points": {"sizes_of_spin_moments_μB": {"Co": 2.58}}, "list_of_orders": [{"order": "the ground state's order (spins opposed in all of the Co1–Co2 pairs at 2.87 Å, all at 3.42 Å, all at 3.57 Å and none of the Co1–Co1 pairs at 4.62 Å)", "energy_meV_per_magnetic_atom": -4.0}, {"order": "spins opposed in all of the Co1–Co2 pairs at 2.87 Å, all at 3.42 Å, all at 3.57 Å and all of the Co1–Co1 pairs at 4.62 Å", "energy_meV_per_magnetic_atom": -3.9}, {"order": "spins opposed in none of the Co1–Co2 pairs at 2.87 Å, all at 3.42 Å, all at 3.57 Å and none of the Co1–Co1 pairs at 4.62 Å", "energy_meV_per_magnetic_atom": -3.8}, {"order": "parallel spins", "energy_meV_per_magnetic_atom": 0}]}, "ground_state": {"method": "r²SCAN+U+rVV10", "program": "dft", "energy_above_hull_meV_per_atom": 2}, "notes_on_the_results": {"notes": ["By their coarse meshes of k-points, the list's energies can be several meV off.", "Its opposed Co moments are equal, as in an antiferromagnet, and it counts as ferrimagnetic only because no symmetry relates their sites. Spins are opposed in all of the Co1–Co2 pairs at 2.87 Å and in all at 3.42 Å.", "This is the lowest state found from 57 collinear starts. The list's distances and energies, per Co, are from rougher runs with fewer k-points, on the structure relaxed from parallel spins. With the two compared states relaxed and with the full k-points, this state lies 4.2 meV per Co below parallel spins. The list leaves out further states, from −3.7 up.", "The electrons with a U may settle in several states, and this is the lowest that a search found in this cell."]}}